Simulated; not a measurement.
{"formula": "Ti3AlC2", "space_group": "P6_3/mmc", "property": "the elastic constants, and the bulk, shear and Young's moduli, in HSE06", "method": {"name": "small strains in HSE06, starting from the crystal as relaxed in HSE06", "program": "dft", "run_in": "HSE06", "as_run": ["The DFT code strained the relaxed crystal in HSE06. Its stresses are corrected for a coarse k-mesh by runs of r²SCAN. r²SCAN has next to no gap there, so that correction is rough."], "in_general": "The crystal is relaxed in HSE06, with D3 dispersion if its ground state is in HSE06+D3 or has layers, chains or molecules, and strained slightly along each independent direction, in its magnetic order. Each cell's atoms are relaxed on a coarse k-mesh, and r²SCAN's change of stress on a fine one corrects for that, except in magnetic, correlated or nearly gapless insulators. The moduli are Hill's means at 0 K. The DFT code relaxes the crystal and each strained cell's atoms, and gives the stresses. Our own scripts combine them and fit the constants.", "caveats": ["Those differ slightly, which adds to the error of any difference between the runs, and can by itself fail a check."]}, "caution": "Some of these results are doubtful; see the notes after them.", "structure": {"cell": {"a": 3.056, "c": 18.53}, "sites": [["Ti", "2a", 0, 0, 0], ["Ti", "4f", "1/3", "2/3", 0.127], ["Al", "2b", 0, 0, 0.25], ["C", "4f", "1/3", "2/3", 0.5695]], "relaxed_in": "HSE06", "starting_structure": "a calculated one from the Materials Project"}, "values": {"bulk_modulus_in_HSE06_in_GPa": 177, "shear_modulus_in_HSE06_in_GPa": 148, "Young's_modulus_in_HSE06_in_GPa": 347}, "notes_on_the_results": {"notes": ["The DFT code strained the relaxed crystal in HSE06. Its stresses are corrected for a coarse k-mesh by runs of r²SCAN. r²SCAN has next to no gap there, so that correction is rough.", "Elastic constants in GPa (atoms relaxed under strains of about 2%, x along a and y in the plane of a and b): C₁₁ = 406, C₁₂ = 82.5, C₁₃ = 72.9, C₃₃ = 334, C₄₄ = 138.", "A polycrystal, by Hill's mean: bulk modulus 177 GPa, shear modulus 148 GPa, Young's modulus 347 GPa, Poisson's ratio 0.17.", "With 162 k-points on the coarse mesh in place of 128, the bulk and shear moduli are 177 and 148 GPa, and single strains' stiffnesses move by up to 1%.", "Held at the hybrid's lattice and not its own, and with its atoms relaxed, r²SCAN gives a bulk modulus of 179 GPa and a shear modulus of 143 GPa."], "on_the_method": {"caveats": ["With 162 k-points on the coarse mesh in place of 128, the bulk and shear moduli are 177 and 148 GPa, and single strains' stiffnesses move by up to 1%."]}}, "run_times": {"this_calculation": ["r²SCAN relaxation in a fixed cell for the elastic constants, 5 runs (12 atoms, 1,444 k-points): from 17 s (4 steps) to 78 s (5 steps) on 16 vCPUs, summing to 4.5 min.", "HSE06 relaxation in a fixed cell for the elastic constants, 4 runs (12 atoms, 128 k-points): from 84 s (3 steps) to 5.0 min (5 steps) on 16 vCPUs, summing to 12 min.", "r²SCAN single point for the elastic constants, 8 runs (12 atoms): from 5 s (128 k-points) to 9 s (162 k-points) on 4 vCPUs (AMD EPYC), summing to 57 s.", "r²SCAN single point for the elastic constants, 3 runs (12 atoms, 1,444 k-points): 4 to 24 s each on 16 vCPUs, summing to 46 s.", "r²SCAN single point for the elastic constants (12 atoms, 1,444 k-points): 13 s on 4 vCPUs (AMD EPYC).", "HSE06 single point for the elastic constants, 4 runs (12 atoms, 162 k-points): 39 s to 2.3 min each on 16 vCPUs (AMD EPYC), summing to 5.2 min.", "Together these used 6.1 vCPU-hours."]}}